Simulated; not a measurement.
{"formula": "Li2Al2Si4O11(OH)2·H2O", "space_group": "P1", "property": "band gap", "method": {"name": "HSE06, without phonons or spin–orbit coupling, but for the values that name the coupling", "program": "dft"}, "caution": "The crystal's structure or ground state is in some doubt; see the notes after the results.", "values": {"band_gap_eV": 6.12, "gap_type": "direct", "valence_top_at": "Γ", "conduction_bottom_at": "Γ", "least_direct_gap_eV": 6.12, "band_gap_with_spin_orbit_eV": 6.12}, "structure": {"cell": {"a": 4.95, "b": 7.528, "c": 8.412, "alpha": 68.09, "beta": 87.69, "gamma": 88.19}, "sites": [["Li", "1a", 0, 0, 0], ["Li", "1a", 0.4866, 0.2975, 0.4026], ["Al", "1a", 0.4751, 0.2279, 0.0877], ["Al", "1a", 0.9841, 0.2756, 0.5978], ["H", "1a", 0.424, 0.6695, 0.2647], ["H", "1a", 0.5353, 0.5509, 0.1611], ["H", "1a", 0.8354, 0.5676, 0.4058], ["H", "1a", 0.9736, 0.6668, 1.0294], ["Si", "1a", 0.3435, 0.6703, 0.8506], ["Si", "1a", 0.4865, 0.0888, 0.7949], ["Si", "1a", 0.8544, 0.6856, 0.6176], ["Si", "1a", 0.9752, 0.1019, 0.328], ["O", "1a", 0.1178, 0.2273, 0.4229], ["O", "1a", 0.128, 0.7487, 0.9969], ["O", "1a", 0.1698, 0.1017, 0.1686], ["O", "1a", 0.1743, 0.169, 0.778], ["O", "1a", 0.0659, 0.6293, 0.7659], ["O", "1a", 0.4508, 0.4759, 0.0049], ["O", "1a", 0.5154, 0.8693, 0.8142], ["O", "1a", 0.5615, 0.5739, 0.2693], ["O", "1a", 0.6231, 0.1145, 0.9569], ["O", "1a", 0.6483, 0.2143, 0.6196], ["O", "1a", 0.6821, 0.1917, 0.2615], ["O", "1a", 0.5493, 0.6373, 0.681], ["O", "1a", 0.9206, 0.8885, 0.4676], ["O", "1a", 0.9456, 0.5361, 0.5088]], "relaxed_in": "r²SCAN", "starting_structure": "a calculated one from the Materials Project"}, "ground_state": {"method": "r²SCAN", "program": "dft", "energy_above_hull_meV_per_atom": 84, "band_gap_eV": 4.93, "magnetic_order": "none"}, "notes_on_the_results": {"notes": ["Spin–orbit coupling doesn't change the gap in r²SCAN on this structure, and so is taken not to change HSE06's.", "The remaining notes are on the crystal's structure and ground state.", "The crystal's relaxation moved far from the starting structure.", "Another structure of this formula, a measured one (COD 9005576) in space group P1 too but with its atoms arranged differently, lies 82 meV per atom below the crystal."], "on_the_method": {"known_error": "In our tests on 19 crystals other than halides to which it gave over 6 eV, HSE06 missed the measured gap, mostly an edge of absorption, by 0.65 eV on average, and was usually too narrow."}}, "run_times": {"this_property": ["HSE06 single point with band energies (26 atoms, 24 k-points, bands at 5 k-points): 23 s on 16 vCPUs (AMD EPYC).", "r²SCAN+SOC single point with band energies (26 atoms, 36 k-points, with a search for the band edges over many further k-points): 76 s on 16 vCPUs (AMD EPYC).", "Together these used 26 vCPU-minutes.", "Of these, the runs added for a study of the band edges with spin–orbit coupling (methods run: r²SCAN+SOC) used 20 vCPU-minutes.", "A calculation may also rest on runs that weren't added for it."]}}